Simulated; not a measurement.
{"formula": "BaAg2Al", "space_group": "R-3m", "property": "Bader charges", "method": {"name": "r²SCAN, with Bader's analysis of the density", "program": "our DFT code", "known_error": "In our tests on over 100 crystals, our DFT code's and VASP's mean charges of an element differed by 0.01 e in the median, and by about 0.3 e at most, in perchlorates, where our DFT code's match a calculation with all the electrons."}, "notes": ["A Bader charge is not an oxidation state: in a salt it's usually smaller, and in an alloy it also counts how the atoms share the space.", "Our own script averages the atoms' charges, and gives any maximum of the density on a bond between two like atoms of a non-metal or metalloid to those atoms.", "Electrons between the atoms, as in an electride, count as an atom's unless the density has a maximum there."], "structure": {"cell": {"a": 4.62, "c": 17.464}, "sites": [["Ba", "3a", 0, 0, 0], ["Ag", "6c", 0, 0, 0.1939], ["Al", "3b", 0, 0, 0.5]], "relaxed_in": "r²SCAN", "starting_structure": "a calculated one from the Alexandria database"}, "values": {"mean_charges_e": {"Ba": 1.25, "Ag": -0.98, "Al": 0.7}, "mean_basin_volumes_Å3": {"Ba": 31.2, "Ag": 28.3, "Al": 19.8}}, "ground_state": {"method": "r²SCAN", "program": "our DFT code", "energy_above_hull_meV_per_atom": 43, "magnetic_order": "none"}, "run_times": {"this_property": ["Our DFT code, r²SCAN single point with Bader charges (4 atoms, 1,960 k-points): 18 s on 4 vCPUs (AMD EPYC)."]}}